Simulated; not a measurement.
{"formula": "Mg2HgCdS4", "space_group": "I-42m", "property": "point defect", "of": {"defect": "Cd vacancy"}, "method": {"name": "r²SCAN supercell at one k-point, searched from several starting structures in PBEsol, corrected for its size, and set against HSE06's band edges", "program": "VASP 6.6.1, with our DFT code for the band edges and the permittivity, and pydefect 0.10.1 for the correction", "known_error": "This sort of defect wasn't checked systematically, but donors' levels deeper than 0.1 eV were 0.4 eV from measured ones on average, and anion vacancies' 0.6 eV, and localised holes were up to 0.8 eV too deep; formation energies were 0.5 eV off for Schottky and Frenkel pairs, nearly all in halides, and a like calculation of neutral oxygen vacancies was 0.8 eV off."}, "notes": ["Charges from +4 to −2 were calculated, in a supercell of 48 atoms whose images lie 10.8 Å apart. There, at one mean-value k-point, away from Γ, VASP relaxed 42 defect structures with PBEsol, and then, with r²SCAN, the best at each charge that the defect held. A relaxation stops, often at its first step in the second functional, once it is predicted to gain under 4 meV more in the first or 8 meV in the second, and that gain is counted. One that runs out of steps may have up to 50 meV left. The size correction (after Kumagai and Oba) uses a static permittivity of 8.8 to 9.6 by axis.", "The remaining notes are on the crystal's structure and ground state.", "The gap in r²SCAN is typically 20 to 30% too narrow, by our tests."], "caution": "Some of these results are doubtful; see the notes after them.", "values": {"host_band_gap_eV": 2.58, "stable_charges": [4, 3, 2, 0, -1, -2], "further_charges_may_be_stable": true, "transition_levels": [{"charges": "+4/+3", "above_valence_band_eV": 0.02, "below_conduction_band_eV": 2.57}, {"charges": "+3/+2", "above_valence_band_eV": 0.28, "below_conduction_band_eV": 2.31}, {"charges": "+2/0", "above_valence_band_eV": 0.74, "below_conduction_band_eV": 1.85}, {"charges": "0/-1", "above_valence_band_eV": null, "below_conduction_band_eV": null}, {"charges": "-1/-2", "above_valence_band_eV": 1.47, "below_conduction_band_eV": 1.12, "kind": "hole localised at the defect"}], "formation_energy_with_fermi_level_at_valence_band_top_eV": {"+4": 0.54, "+3": 0.56, "+2": 0.83, "0": 2.31, "-1": 3.44, "-2": 4.91}, "formation_energy_with_fermi_level_in_mid_gap_eV": 2.15, "growth_for_these_energies": {"favours_the_defect": "most", "chemical_potentials_from_elements_at_0_K_eV": {"Cd": -1.62}, "in_equilibrium_with": ["the phases into which the crystal would decompose, in its place", "elemental S", "solid CdS from the Materials Project"]}, "opposite_growth": {"chemical_potentials_from_elements_at_0_K_eV": {"Cd": -1.14}, "in_equilibrium_with": ["the phases into which the crystal would decompose, in its place", "elemental Hg", "solid CdS from the Materials Project", "solid HgS from the Materials Project"], "adds_to_formation_energy_eV": 0.48}, "unpaired_electrons": {"+4": 0, "+3": 1, "+2": 0, "0": 0, "-1": 1, "-2": 0}, "capture_of_a_carrier": {"charge_before": -1, "captures": "electron", "zero_phonon_line_eV": 1.12, "relaxation_energy_eV": 0.62, "mean_phonon_energy_meV": 27, "huang_rhys_factor": 22.5, "classical_barrier_to_nonradiative_capture_eV": 0.1, "emission_peak_if_radiative_eV": 0.5, "emission_width_at_300_K_eV": 0.44}}, "structure": {"cell": {"a": 5.799, "c": 11.475}, "sites": [["Mg", "4d", 0, 0.5, 0.25], ["Hg", "2a", 0, 0, 0], ["Cd", "2b", 0, 0, 0.5], ["S", "8i", 0.2479, 0.2479, 0.3673]], "relaxed_in": "r²SCAN", "starting_structure": "a calculated one from the Alexandria database"}, "ground_state": {"method": "r²SCAN", "program": "our DFT code", "energy_above_hull_meV_per_atom": 27, "magnetic_order": "none"}, "notes_on_the_results": {"notes": ["Aligned by the mean electrostatic potential, HSE06's valence-band top lies 0.40 eV below r²SCAN's, and its conduction-band bottom 0.16 eV above r²SCAN's, whose gap is 2.02 eV with the supercell's settings. These values leave out spin–orbit coupling, which hardly changes the ground state's gap. Unless it is said below, a deep level stays put while those edges move, so its depth changes by that edge's shift.", "The level (+2/0) takes more than one electron at once, and there the charge +1 lies at most 0.74 eV higher (which is what a free hole adds to the charge of 0), so the size of any negative U isn't known. The level (0/−1) isn't settled, since if the localised hole comes out too deep, it comes out too near the valence band. The crossing (0/−2) doesn't depend on that, and lies 1.30 eV above the valence-band top. At the level (−1/−2) the hole is localised on a single S (one with 1 Hg and 2 Mg neighbours). Its energy is taken from the orbital that it empties, in the distorted cell with that orbital filled, since r²SCAN would spread it out, and moves with the valence-band top from r²SCAN to HSE06.", "At a charge of −2, its 4 nearest S (at first 2.54 Å away) move about 0.1 Å inwards. At a charge of 0, one S atom nearby moves 1.0 Å towards the site, and then has 1 S at 2.12 Å and 2 Mg at 2.49 to 2.52 Å, while one other S atom moves 1.0 Å towards the site. At a charge of +2, one S atom nearby moves 1.0 Å towards the site, and then has 1 S at 2.12 Å and 2 Mg at 2.49 Å, while 3 other S atoms move 0.9 to 1.0 Å, and 4 atoms have between them formed 2 S–S bonds of 2.12 Å. At a charge of +3, with one unpaired electron and 80% of the atoms' spin on two S, one S atom nearby moves 2.7 Å, into the empty site, and then has 2 S at 2.06 Å. At a charge of +4, one S atom nearby moves 2.2 Å, into the empty site, and then has 2 S at 2.00 to 2.10 Å, while one other S atom moves 2.1 Å towards the site, and 4 atoms have between them formed 3 S–S bonds of 2.00 to 2.11 Å. At a charge of −1 the defect has the localised hole. 72% of its orbital is on one S. The S's 2 bonds to Mg, of 2.40 Å, lengthen by 0.09 Å, and its bond to Hg, of 2.45 Å, lengthens by 0.15 Å. The S moves 0.34 Å relative to those neighbours.", "These energies put the crystal 27 meV per atom above its competing phases of other formulas, which is within the functional's error, so it is taken as level with them, which narrows the chemical potentials' range or fixes them.", "At a charge of −1 the defect can capture an electron from the conduction-band bottom, which frees 1.12 eV. The atoms then move, by 5.9 amu^½ Å in mass-weighted distance, and give 0.62 eV to phonons, so the emission peaks at 0.50 eV. Of that relaxation, 0.22 eV is the correction for the cell's size, mostly for the ions' polarisation beyond it. The motion and its forces are only those within the cell. By the forces that set off that motion, the phonons' mean energy is 27 meV, and so the Huang–Rhys factor is 22. That makes the band 0.31 eV wide at half its height in the cold, and 0.44 eV at 300 K. The two states' parabolas cross 0.10 eV up, which is the classical barrier to capture without light. Any error in HSE06's gap passes into these energies. Stiff modes rule the phonons' mean energy, so the Huang–Rhys factor is a lower bound. In our tests in GaN, this method's emission peaks were 0.15 to 0.9 eV too low.", "At a charge of 0 or above, the vacancy's holes can bond the anions around it in many ways. So further starting structures brought those anions together, or moved one towards the empty site. The most promising new structures, if any, were also relaxed in r²SCAN, and count where it finds them clearly lower. A still lower one isn't ruled out. That near the valence-band top, and at so high a charge, (+4/+3) and (+3/+2) may not lie in the gap at all, given the error of the correction for the cell's size.", "These numbers aren't settled, and are only for information. Counted from the valence-band top, the runs put the level (0/−1) at 1.14 eV.", "With the Fermi level less than 0.13 eV below the conduction-band bottom its energy is below zero, so it would form until it had pushed the Fermi level back.", "The size correction reaches 2.3 eV, so the energy at a charge of +4 is less sure. The level (+4/+3) lies inside r²SCAN's own valence band, and would leave the gap if it moved with that edge to HSE06's. The level (+3/+2) lies inside r²SCAN's own valence band, and would leave the gap if it moved with that edge to HSE06's. The charge −1 is stable by only 0.16 eV, which is within this method's error, so it may not be stable at all. Only the nearest neighbours are listed, so longer bonds may be left out. HSE06 often makes so wide a gap too narrow, by a few tenths of an eV or, in the widest, by over 2 eV, so levels may lie further from one edge or both than is given, and one just inside the true gap may be missed. The edges' error also passes into the formation energies of charged states, and of those with a shallow or localised carrier."]}, "run_times": {"this_property": ["Our DFT code, r²SCAN single point (8 atoms, 75 k-points): 7 s on 4 vCPUs (AMD EPYC).", "Our DFT code, HSE06 single point with band energies (8 atoms, 75 k-points, bands at 1 k-point): 42 s on 16 vCPUs (AMD EPYC).", "Our DFT code, r²SCAN single point with band energies (8 atoms, 5×5×5 k-mesh, bands at 4 k-points): 7 s on 4 vCPUs (AMD EPYC).", "Our DFT code, r²SCAN DFPT Γ-point phonons, permittivity and Born charges with their ground state (8 atoms, 75 k-points, further k-points of its own for the field's response): 22 s on 16 vCPUs (AMD EPYC).", "pydefect, finite-size charge corrections, 48 runs: 2 to 4 s each on 4 vCPUs, summing to 2.0 min.", "Its runs, timed or not, include those on the perfect crystal, and any on an element, but not those behind its hull of competing phases."]}}